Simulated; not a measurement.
{"formula": "Bi12RuO20", "space_group": "I23", "property": "Bader charges", "method": {"name": "r²SCAN, with Bader's analysis of the density", "program": "our DFT code", "known_error": "In our tests on over 100 crystals, our DFT code's and VASP's mean charges of an element differed by 0.01 e in the median, and by about 0.3 e at most, in perchlorates, where our DFT code's match a calculation with all the electrons."}, "notes": ["Sites are numbered by element in the order of the structure's list, and are given only where an element's atoms differ by 0.05 e or more.", "A Bader charge is not an oxidation state: in a salt it's usually smaller, and in an alloy it also counts how the atoms share the space.", "Our own script averages the atoms' charges, and gives any maximum of the density on a bond between two like atoms of a non-metal or metalloid to those atoms.", "The values leave out spin–orbit coupling.", "The remaining notes are on the crystal's structure and ground state.", "The gap in r²SCAN is typically 20 to 30% too narrow, by our tests.", "With spin–orbit coupling a gap in r²SCAN is usually too narrow, so it needn't be nearer the real one than the gap without."], "caution": "The crystal's structure or ground state is in some doubt; see the notes after the results.", "values": {"mean_charges_e": {"Bi": 1.88, "Ru": 1.63, "O": -1.21}, "charges_of_unlike_sites_e": {"O1": -1.25, "O2": -1.1, "O3": -1.23}, "mean_basin_volumes_Å3": {"Bi": 19.9, "Ru": 13.4, "O": 14.2}}, "structure": {"cell": {"a": 10.234}, "sites": [["Bi", "24f", 0.0166, 0.176, 0.3199], ["Ru", "2a", 0, 0, 0], ["O", "8c", 0.192, 0.192, 0.192], ["O", "8c", 0.3938, 0.3938, 0.3938], ["O", "24f", 0.0117, 0.3663, 0.7458]], "relaxed_in": "r²SCAN", "starting_structure": "a calculated one from the Materials Project"}, "ground_state": {"method": "r²SCAN", "program": "our DFT code", "energy_above_hull_meV_per_atom": 41, "magnetic_order": "none"}, "notes_on_the_results": {"notes": ["The remaining notes are on the crystal's structure and ground state.", "One compound that might be among its lowest competing phases, Bi₁₅Ru₁₆O₅₅ (from the Materials Project, space group Cm, with 172 atoms in its primitive cell), went uncalculated, so the energy above the hull may be too low.", "The ground state's band edges weren't searched for again with spin–orbit coupling, so its gap with that may be too wide."]}, "run_times": {"this_property": ["Our DFT code, r²SCAN single point with Bader charges (33 atoms, 5×5×5 k-mesh): 19 s on 16 vCPUs (AMD EPYC)."]}}